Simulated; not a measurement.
{"formula": "KBiO3", "space_group": "Pn-3", "property": "electric field gradients and quadrupole couplings", "method": {"name": "r²SCAN", "program": "dft", "known_error": "In our tests on 74 crystals, 83 quadrupole couplings of various elements lay typically 10% from the measured ones, and within 25% four times in five, though small ones can be far off."}, "notes": ["The gradients are for atoms at rest. Vzz is the tensor's principal value of largest size. A coupling is the size of eQVzz/h, for the isotope's tabulated quadrupole moment Q (Stone, IAEA, INDC(NDS)-0833, 2021, and for Bi arXiv:2503.19488). A site's number counts its element's sites in the structure's order. The gradients are calculated with harder PAW data than usual, which can change the gradients at elements other than Bi by about a tenth.", "Spin–orbit coupling is left out, which can move the gradients at and beside Bi. In our tests it moved some heavy elements' by next to nothing, and Bi's in Bi₂Se₃ by over half.", "The remaining notes are on the crystal's structure and ground state.", "A real form can lie above another if it is made at high pressure or temperature. DFT can also misrank two forms, as r²SCAN puts rutile above anatase, and hcp Co above bcc.", "The gap in r²SCAN is typically 20 to 30% too narrow, by our tests."], "caution": "The crystal's structure or ground state is in some doubt; see the notes after the results.", "values": {"sites": {"K1": {"Vzz_1e21_V_per_m2": 5.12, "asymmetry": 0.0, "isotope": "39K", "quadrupole_coupling_size_MHz": 7.47, "highest_NQR_line_MHz": 3.73}, "K2": {"Vzz_1e21_V_per_m2": 4.69, "asymmetry": 0.0, "isotope": "39K", "quadrupole_coupling_size_MHz": 6.84, "highest_NQR_line_MHz": 3.42}, "Bi": {"Vzz_1e21_V_per_m2": 10.5, "asymmetry": 0.12, "Vzz_axis": "along ⟨100⟩ (towards a neighbouring O)", "isotope": "209Bi", "quadrupole_coupling_size_MHz": 108, "highest_NQR_line_MHz": 17.9}, "O1": {"Vzz_1e21_V_per_m2": -11.1, "asymmetry": 0.61, "isotope": "17O", "quadrupole_coupling_size_MHz": 6.85, "highest_NQR_line_MHz": 1.93}, "O2": {"Vzz_1e21_V_per_m2": 12.2, "asymmetry": 0.75, "isotope": "17O", "quadrupole_coupling_size_MHz": 7.58, "highest_NQR_line_MHz": 2.09}}}, "structure": {"origin_choice": 2, "cell": {"a": 10.038}, "sites": [["K", "4b", 0, 0, 0], ["K", "8e", 0.4058, 0.4058, 0.4058], ["Bi", "12g", 0.09, 0.75, 0.25], ["O", "12f", 0.6103, 0.25, 0.25], ["O", "24h", 0.0375, 0.086, 0.747]], "relaxed_in": "r²SCAN", "starting_structure": "a calculated one from the Materials Project"}, "ground_state": {"method": "r²SCAN", "program": "dft", "energy_above_hull_meV_per_atom": 6, "magnetic_order": "none"}, "notes_on_the_results": {"notes": ["Among the atoms of Bi, Vzz lies along 6 different directions.", "By Löwdin's projections, Bi's p orbital along the axis of Vzz holds 0.57 electrons, and the two across it 0.56 each on average. These counts move charge from anions to cations, so they compare only between sites with like neighbours, and to about 0.03 electron. In our tests an imbalance of under 0.2 electron followed the gradient poorly.", "The remaining notes are on the crystal's structure and ground state.", "The crystal lies 6 meV per atom above another structure of this formula, one built by analogy with a form of KSbO₃, in space group R-3."]}, "run_times": {"this_property": ["r²SCAN single point with electric field gradients (60 atoms, 54 k-points, 800 eV cutoff): 38 s on 16 vCPUs (AMD EPYC).", "r²SCAN single point (60 atoms, 54 k-points): 28 s on 16 vCPUs (AMD EPYC).", "Together these used 18 vCPU-minutes."]}}